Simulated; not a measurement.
{"formula": "CaCu2SnS4", "space_group": "I-42m", "property": "electronic permittivity and Born charges", "method": {"name": "HSE06 perturbation theory, with the ions held, on the structure from r²SCAN", "program": "dft", "known_error": "In our tests of HSE06 on 19 crystals without moments, the electronic permittivity was typically 2% from the measured one, and at worst 35% too low."}, "notes": ["The indices and the reflectance, at normal incidence, hold well below the gap and above the vibrations, and the polarisability is by Clausius and Mossotti's relation. A single permittivity is a mean over directions, and the single index and the reflectance follow from the mean electronic permittivity. The principal indices are listed lowest first, and the birefringence is their spread.", "Tensors have x along a and y in the plane of a and b, and a Born tensor is that of the atom at its site's listed position, with a row for each direction of the field.", "The structure's stability wasn't tested in HSE06.", "The values leave out spin–orbit coupling.", "The remaining notes are on the crystal's structure and ground state.", "r²SCAN puts Cu's and Ag's filled d levels too high, so such a compound's gap is typically 0.6 to 1.1 eV too narrow, and can close."], "caution": "Some of these results are doubtful; see the notes after them.", "structure": {"cell": {"a": 5.885, "c": 10.251}, "sites": [["Ca", "2a", 0, 0, 0], ["Cu", "4d", 0, 0.5, 0.25], ["Sn", "2b", 0, 0, 0.5], ["S", "8i", 0.2279, 0.2279, 0.3539]], "relaxed_in": "r²SCAN", "starting_structure": "a calculated one from the Alexandria database"}, "values": {"electronic_permittivity": 5.94, "refractive_index": 2.44, "principal_refractive_indices": [2.423, 2.423, 2.469], "birefringence": 0.047, "reflectance_below_the_gap": 0.175, "electronic_polarisability_Å3_per_formula_unit": 26.4, "electronic_permittivity_tensor": [[5.87, 0, 0], [0, 5.87, 0], [0, 0, 6.1]], "born_charges_e": [{"site": "Ca", "mean": 2.37, "tensor": [[2.49, 0, 0], [0, 2.49, 0], [0, 0, 2.13]]}, {"site": "Cu", "mean": 0.83, "tensor": [[0.95, -0.08, 0], [0.08, 0.95, 0], [0, 0, 0.58]]}, {"site": "Sn", "mean": 3.07, "tensor": [[2.76, 0, 0], [0, 2.76, 0], [0, 0, 3.7]]}, {"site": "S", "mean": -1.78, "tensor": [[-1.79, -0.36, -0.01], [-0.36, -1.79, -0.01], [0.24, 0.24, -1.75]]}]}, "ground_state": {"method": "r²SCAN", "program": "dft", "energy_above_hull_meV_per_atom": 93, "magnetic_order": "none"}, "notes_on_the_results": {"notes": ["Where the gap without exact exchange is narrow or closed, as it is here, HSE06's electronic permittivity can be far off."]}, "run_times": {"this_property": ["HSE06 single point (8 atoms, 75 k-points): 27 s on 16 vCPUs (Intel Xeon).", "HSE06 DFPT permittivity and Born charges with their ground state (8 atoms, 75 k-points, further k-points of its own for the field's response): 52 s on 32 vCPUs (Intel Xeon).", "Together these used 35 vCPU-minutes."]}}